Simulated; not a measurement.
{"subject": "Diffusion of H as an interstitial, at charge -1, along the (101) twin boundary of HfO2 (monoclinic)", "series": ["Interstitials diffusing along the (101) twin boundary of HfO2 (monoclinic), in which the moving element or its charge changes", "Diffusion of H as an interstitial, at charge -1, along grain boundaries of HfO2 (monoclinic), in which the boundary changes"], "method": "Plane-wave PAW r²SCAN, at a cutoff of 540 eV, with no spin–orbit coupling, zero-point energy, tunnelling or entropy. The periodic cell has 240 sites and one defect, 9.5 Å from its images. Its size is fixed, as are the atoms at its second boundary, 16.9 Å away. The perfect crystal's cell has 240 sites, and meshes that are about as dense. A learned potential proposed the defect's forms and the hops between them, some of several atoms at once, within about 4.5 Å of the boundary. An optimiser of ours then relaxed on r²SCAN's forces the forms that might be lowest, and the forms and saddles of the lowest routes, aiming at 0.03 eV/Å, on 2 k-points and with a Gaussian smearing of 0.01 eV. Those runs had no spin. For some lesser hop it found only a path that stays under the route's top, and no saddle. Hops in which atoms pass from site to site in a ring round the cell were left out. Each relaxed hop was traced from end to end, in steps that move no atom by more than about 0.7 Å, so a short one may have no points but its ends and its top. No frequencies were calculated. Each energy is a single point on 2 k-points, with a search for lower electronic states, extrapolated from a smearing of 0.01 eV. In the hybrids that search is the program's lighter one. The other methods are such single points on r²SCAN's deciding structures, on 2 k-points, scaled to their own volume of HfO2: HSE06 (510 eV, lengths × 1), DD-PBE0 (510 eV, lengths × 1.001) and PBEsol (510 eV, lengths × 0.9974). Lengths, charges and moments are r²SCAN's. DD-PBE0 is a dielectric-dependent hybrid, whose share of exact exchange, 0.22, is one over r²SCAN's electronic permittivity of the host. The cell's charge is fixed, on a uniform background, with no correction for its images. Levels are means over the k-points, counted from the perfect crystal's valence edge. One with little share near the defect is the host's. The cell's charge bends the bands, and so shifts them by tenths of an eV or more. A route is a chain of hops that carries H on without end, at least partly along the named direction, and its migration barrier is its highest point over that defect's lowest form. Each migration barrier counts from the lowest state in its own cell, so where the boundary binds the mover it can have a higher one than the crystal and still carry more.", "known_errors": "In random cases with a gap, a second search, twice as hard and on another potential, changed the easiest direction's value by 0.14 eV on average (10% of the mean value), and by over 0.1 eV in 2 of 12, and the other direction's by 0.05 eV on average (3% of the mean value), and by over 0.1 eV in 1 of 10. In tests, mostly of metals' grain boundaries, a new search in a cell of about twice the area changed the easiest direction's value by 0.15 eV on average (8% of the mean value), and by over 0.1 eV in 7 of 12, and the other direction's by 0.13 eV on average (6% of the mean value), and by over 0.1 eV in 3 of 11. One ordered boundary or interface at 0 K isn't a real one, which is more disordered and has many routes.", "lab_check": "This sort missed its lab check, of migration barriers in oxides. The mean error of r²SCAN was 2.69 eV for 6 measured activation energies, none in HfO₂ (75% of their size, with all of ours too low). Differences between movers in one oxide were off by 2.33 eV, or 166% of their measured size. A measured one can include the cost of forming the defect, which a migration barrier doesn't.", "clean_boundary": {"method": "r²SCAN", "crystal": "monoclinic", "disorientation_deg": 180.0, "energy_J_m2": 0.624, "excess_volume_A": 0.1, "roomiest_hole_radius_A": 2.08, "roomiest_hole_radius_in_the_bulk_A": 2.03, "repeat_in_coincidence_cells": 1, "found_by": "A search of 1,187 trials on interatomic potentials, ranked by the learned PET-MAD, varied the grains' slide, the boundary's number of atoms and its repeat, at the crystal's composition. r²SCAN relaxed the lowest candidates, and this is the lowest of those that ended soundly, or the simplest that ties with it."}, "gap_of_the_perfect_crystal_eV": {"r²SCAN": 4.59, "HSE06": 5.68, "DD-PBE0": 6.15, "PBEsol": 4.0}, "in_the_perfect_crystal": [{"defect": "H as an interstitial", "searched": {"PET-MAD": {"starts": 88, "forms": 6, "paths": 100}, "r²SCAN": {"forms": 7, "paths": 5, "further_tops_looked_at": 18}}, "forms": [{"form": "A", "H": {"neighbours_A": {"Hf": [1.98, 1.99], "O": [2.15, 2.17, 2.17, 2.24]}, "next_atom_beyond_those_A": 2.52, "Voronoi_volume_A3": 9.7, "Bader_charge_e": -0.53}, "levels": {"r²SCAN": {"highest_filled": {"eV": 1.01, "share_near_the_defect": 0.86}, "lowest_empty": {"eV": 4.62, "share_near_the_defect": 0.02}}, "HSE06": {"highest_filled": {"eV": 1.2, "share_near_the_defect": 0.88}, "lowest_empty": {"eV": 5.72, "share_near_the_defect": 0.02}}}, "over_the_lowest_form_eV": {"r²SCAN": 0.0}}], "main_hops": [{"hop": 1, "between_forms": ["A", "A"], "atoms_that_move_A": [["H", 2.58]], "H_at_the_top": {"neighbours_A": {"Hf": [2.02, 2.1], "O": [2.23, 2.25, 2.27, 2.28]}, "next_atom_beyond_those_A": 2.6, "Voronoi_volume_A3": 11.1, "Bader_charge_e": -0.56}, "levels": {"r²SCAN": {"highest_filled": {"eV": 1.35, "share_near_the_defect": 0.89}, "lowest_empty": {"eV": 4.62, "share_near_the_defect": 0.04}}}, "top_over_its_two_ends_eV": {"r²SCAN": [0.43, 0.43]}, "top_over_the_lowest_form_eV": {"r²SCAN": 0.43}}, {"hop": 2, "between_forms": ["A", "A"], "atoms_that_move_A": [["H", 4.11]], "H_at_the_top": {"neighbours_A": {"Hf": [1.83, 1.87], "O": [1.95, 2.04, 2.05, 2.11]}, "next_atom_beyond_those_A": 2.57, "Voronoi_volume_A3": 9.7, "Bader_charge_e": -0.48}, "levels": {"r²SCAN": {"highest_filled": {"eV": 1.42, "share_near_the_defect": 0.89}, "lowest_empty": {"eV": 4.62, "share_near_the_defect": 0.08}}, "HSE06": {"highest_filled": {"eV": 1.61, "share_near_the_defect": 0.9}, "lowest_empty": {"eV": 5.72, "share_near_the_defect": 0.08}}}, "top_over_its_two_ends_eV": {"r²SCAN": [1.63, 1.63]}, "top_over_the_lowest_form_eV": {"r²SCAN": 1.63}}], "lowest_route_in_any_direction": {"hops_in_a_repeat": 4, "repeat_A": 5.29, "highest_hop": 2, "migration_barrier_eV": {"r²SCAN": 1.63, "HSE06": 1.63, "DD-PBE0": 1.62, "PBEsol": 1.56}}}], "at_the_boundary": [{"defect": "H as an interstitial", "searched": {"PET-MAD": {"starts": 187, "forms": 63, "paths": 165}, "r²SCAN": {"forms": 31, "paths": 10, "further_tops_looked_at": 36}}, "forms": [{"form": "A", "H": {"height_A": 0.31, "neighbours_A": {"Hf": [2.03, 2.1, 2.21], "O": [2.19, 2.2, 2.29, 2.32, 2.35, 2.54, 2.65]}, "next_atom_beyond_those_A": 3.07, "Voronoi_volume_A3": 9.7, "Bader_charge_e": -0.55}, "levels": {"r²SCAN": {"highest_filled": {"eV": 0.81, "share_near_the_defect": 0.85}, "lowest_empty": {"eV": 4.7, "share_near_the_defect": 0.0}}, "HSE06": {"highest_filled": {"eV": 1.01, "share_near_the_defect": 0.86}, "lowest_empty": {"eV": 5.82, "share_near_the_defect": 0.0}}}, "over_the_lowest_form_eV": {"r²SCAN": 0.0}}, {"form": "B", "H": {"height_A": 3.64, "neighbours_A": {"Hf": [2.02, 2.08, 2.24], "O": [2.19, 2.2, 2.28, 2.32, 2.35, 2.54, 2.64]}, "next_atom_beyond_those_A": 3.07, "Voronoi_volume_A3": 9.7, "Bader_charge_e": -0.55}, "levels": {"r²SCAN": {"highest_filled": {"eV": 0.81, "share_near_the_defect": 0.84}, "lowest_empty": {"eV": 4.67, "share_near_the_defect": 0.0}}, "HSE06": {"highest_filled": {"eV": 1.01, "share_near_the_defect": 0.86}, "lowest_empty": {"eV": 5.79, "share_near_the_defect": 0.0}}}, "over_the_lowest_form_eV": {"r²SCAN": 0.04}}, {"form": "C", "H": {"height_A": 0.91, "neighbours_A": {"Hf": [2.07, 2.07, 2.55], "O": [2.2, 2.27, 2.36, 2.43]}, "next_atom_beyond_those_A": 2.64, "Voronoi_volume_A3": 11.0, "Bader_charge_e": -0.58}, "levels": {"r²SCAN": {"highest_filled": {"eV": 0.97, "share_near_the_defect": 0.84}, "lowest_empty": {"eV": 4.71, "share_near_the_defect": 0.0}}}, "over_the_lowest_form_eV": {"r²SCAN": 0.09}}, {"form": "D", "H": {"height_A": 1.62, "neighbours_A": {"Hf": [1.98, 2.03, 2.09], "O": [2.07, 2.16, 2.2, 2.29, 2.32, 2.34, 2.36]}, "next_atom_beyond_those_A": 2.89, "Voronoi_volume_A3": 8.0, "Bader_charge_e": -0.52}, "levels": {"r²SCAN": {"highest_filled": {"eV": 1.04, "share_near_the_defect": 0.82}, "lowest_empty": {"eV": 4.69, "share_near_the_defect": 0.0}}}, "over_the_lowest_form_eV": {"r²SCAN": 0.25}}, {"form": "E", "H": {"height_A": 3.42, "neighbours_A": {"Hf": [1.95, 2.06], "O": [2.14, 2.24, 2.31, 2.37, 2.38, 2.44]}, "next_atom_beyond_those_A": 2.76, "Voronoi_volume_A3": 9.9, "Bader_charge_e": -0.54}, "atoms_between_sites": ["H", "O"], "host_atoms_well_off_their_sites": 1, "levels": {"r²SCAN": {"highest_filled": {"eV": 0.97, "share_near_the_defect": 0.85}, "lowest_empty": {"eV": 4.66, "share_near_the_defect": 0.0}}}, "over_the_lowest_form_eV": {"r²SCAN": 0.28}}, {"form": "F", "H": {"height_A": 0.9, "neighbours_A": {"Hf": [2.01, 2.08, 2.26], "O": [2.17, 2.19, 2.27, 2.44, 2.47]}, "next_atom_beyond_those_A": 2.64, "Voronoi_volume_A3": 10.0, "Bader_charge_e": -0.57}, "atoms_between_sites": ["H", "O"], "levels": {"r²SCAN": {"highest_filled": {"eV": 0.78, "share_near_the_defect": 0.83}, "lowest_empty": {"eV": 4.71, "share_near_the_defect": 0.0}}}, "over_the_lowest_form_eV": {"r²SCAN": 0.51}}, {"form": "G", "H": {"height_A": 0.56, "neighbours_A": {"Hf": [2.0, 2.06, 2.49], "O": [2.21, 2.26, 2.28, 2.43, 2.51, 2.59]}, "next_atom_beyond_those_A": 3.02, "Voronoi_volume_A3": 10.7, "Bader_charge_e": -0.56}, "atoms_between_sites": ["H", "O"], "host_atoms_well_off_their_sites": 1, "levels": {"r²SCAN": {"highest_filled": {"eV": 1.1, "share_near_the_defect": 0.86}, "lowest_empty": {"eV": 4.71, "share_near_the_defect": 0.0}}}, "over_the_lowest_form_eV": {"r²SCAN": 0.55}}], "main_hops": [{"hop": 1, "between_forms": ["F", "G"], "atoms_that_move_A": [["O", 0.83]], "O_at_the_top": {"height_A": 0.31, "neighbours_A": {"Hf": [2.0, 2.14, 2.17], "H": [2.24], "O": [2.45, 2.46]}, "next_atom_beyond_those_A": 2.75, "Voronoi_volume_A3": 12.0, "Bader_charge_e": -1.34}, "levels": {"r²SCAN": {"highest_filled": {"eV": 1.05, "share_near_the_defect": 0.89}, "lowest_empty": {"eV": 4.71, "share_near_the_defect": 0.0}}}, "top_over_its_two_ends_eV": {"r²SCAN": [0.06, 0.02]}, "top_over_the_lowest_form_eV": {"r²SCAN": 0.56}}, {"hop": 2, "between_forms": ["D", "G"], "atoms_that_move_A": [["H", 2.34], ["O", 0.97]], "H_at_the_top": {"height_A": 0.56, "neighbours_A": {"Hf": [1.79]}, "next_atom_beyond_those_A": 2.19, "Voronoi_volume_A3": 10.7, "Bader_charge_e": -0.51}, "levels": {"r²SCAN": {"highest_filled": {"eV": 1.86, "share_near_the_defect": 0.92}, "lowest_empty": {"eV": 4.71, "share_near_the_defect": 0.0}}}, "top_over_its_two_ends_eV": {"r²SCAN": [0.77, 0.48]}, "top_over_the_lowest_form_eV": {"r²SCAN": 1.02}}, {"hop": 3, "between_forms": ["D", "E"], "atoms_that_move_A": [["H", 3.53], ["O", 0.96]], "H_at_the_top": {"height_A": 2.36, "neighbours_A": {"Hf": [1.81, 1.88], "O": [2.03, 2.13, 2.29, 2.38]}, "next_atom_beyond_those_A": 2.79, "Voronoi_volume_A3": 10.5, "Bader_charge_e": -0.57}, "levels": {"r²SCAN": {"highest_filled": {"eV": 1.23, "share_near_the_defect": 0.85}, "lowest_empty": {"eV": 4.68, "share_near_the_defect": 0.0}}, "HSE06": {"highest_filled": {"eV": 1.38, "share_near_the_defect": 0.86}, "lowest_empty": {"eV": 5.8, "share_near_the_defect": 0.0}}}, "top_over_its_two_ends_eV": {"r²SCAN": [1.09, 1.07]}, "top_over_the_lowest_form_eV": {"r²SCAN": 1.34}}, {"hop": 4, "between_forms": ["D", "A"], "atoms_that_move_A": [["H", 3.37]], "H_at_the_top": {"height_A": 0.95, "neighbours_A": {"Hf": [1.79, 1.87], "O": [2.04, 2.1, 2.27]}, "next_atom_beyond_those_A": 2.39, "Voronoi_volume_A3": 10.3, "Bader_charge_e": -0.56}, "levels": {"r²SCAN": {"highest_filled": {"eV": 1.27, "share_near_the_defect": 0.85}, "lowest_empty": {"eV": 4.69, "share_near_the_defect": 0.0}}, "HSE06": {"highest_filled": {"eV": 1.42, "share_near_the_defect": 0.85}, "lowest_empty": {"eV": 5.81, "share_near_the_defect": 0.0}}}, "top_over_its_two_ends_eV": {"r²SCAN": [1.14, 1.38]}, "top_over_the_lowest_form_eV": {"r²SCAN": 1.38}}], "lowest_route_along_[010]": {"hops_in_a_repeat": 3, "repeat_A": {"[010]": 5.18, "[-101]": 0.0}, "highest_hop": 4, "migration_barrier_eV": {"r²SCAN": 1.38, "HSE06": 1.4, "DD-PBE0": 1.39, "PBEsol": 1.43}}, "lowest_route_along_[-101]": {"hops_in_a_repeat": 10, "repeat_A": {"[010]": 0.0, "[-101]": 7.94}, "highest_hop": 3, "migration_barrier_eV": {"r²SCAN": 1.34, "HSE06": 1.35, "DD-PBE0": 1.34, "PBEsol": 1.42}}}], "result": {"in the perfect crystal": {"migration_barrier_eV": {"r²SCAN": 1.63, "HSE06": 1.63, "DD-PBE0": 1.62, "PBEsol": 1.56}}, "along [010]": {"migration_barrier_eV": {"r²SCAN": 1.38, "HSE06": 1.4, "DD-PBE0": 1.39, "PBEsol": 1.43}}, "along [-101]": {"migration_barrier_eV": {"r²SCAN": 1.34, "HSE06": 1.35, "DD-PBE0": 1.34, "PBEsol": 1.42}}, "easiest_direction_less_the_perfect_crystal_eV": {"r²SCAN": -0.29, "HSE06": -0.28, "DD-PBE0": -0.28, "PBEsol": -0.14}, "agreement": "The methods agree on the sign. In r²SCAN, HSE06, DD-PBE0 and PBEsol the migration barrier is lower along the boundary. They span 0.15 eV, or 52% of the largest. A charged cell gives no segregation energy, so this doesn't say whether the boundary carries more or less than the crystal. A barrier can be higher only because the defect is bound.", "log10_rates": {"about": "The common logarithm of (kT/h) exp(−E/kT), per second, with that migration barrier as E. The prefactor is assumed, and entropies and correlation are left out, so it may be off by a few powers of ten. It's for a defect that is already there.", "at_400_C": {"easiest direction": {"r²SCAN": 3.1, "HSE06": 3.0, "DD-PBE0": 3.1, "PBEsol": 2.5, "spread": 0.6}, "perfect crystal": {"r²SCAN": 0.9, "HSE06": 0.9, "DD-PBE0": 1.0, "PBEsol": 1.5, "spread": 0.6}}, "at_1000_C": {"easiest direction": {"r²SCAN": 8.1, "HSE06": 8.1, "DD-PBE0": 8.1, "PBEsol": 7.8, "spread": 0.3}, "perfect crystal": {"r²SCAN": 7.0, "HSE06": 7.0, "DD-PBE0": 7.0, "PBEsol": 7.2, "spread": 0.2}}}}, "structures": {"of": "H as an interstitial, at the boundary, relaxed in r²SCAN", "cell_A": [[5.1817, 7.9432, 0.0], [-5.1817, 7.9432, 0.0], [0.0, 0.0, 33.8204]], "boundary_at_z_A": 16.91, "symbols": "Hf O O O O Hf Hf O O O O Hf Hf O O O O Hf Hf O O O O Hf Hf O O O O Hf Hf O O O O Hf O O Hf Hf O O O O Hf Hf O O O O Hf Hf O O O O Hf Hf O O O O Hf Hf O O O O Hf Hf O O O O Hf Hf O O O O Hf Hf O O O O Hf Hf O O O O Hf Hf O O O O Hf Hf O O O O Hf Hf O O O O Hf Hf O O O O Hf Hf O O O O Hf Hf O O O O Hf Hf O O O O Hf Hf O O O O Hf Hf O O O O Hf Hf O O O O Hf Hf O O O O Hf Hf O O O O Hf Hf O O O O Hf Hf O O O O Hf Hf O O O O Hf Hf O O O O Hf Hf O O O O Hf Hf O O O O Hf Hf O O O O Hf Hf O O O O Hf Hf O O O O Hf Hf O O O O Hf Hf O O O O Hf Hf O O O O Hf Hf O O H", "lowest_form_A": [[2.46, 0.02, 0.13], [1.34, 6.0, 0.19], [4.13, 1.2, 0.31], [3.58, 6.89, 1.5], [1.24, 3.82, 1.57], [4.99, 5.44, 1.63], [0.19, 2.0, 1.74], [3.8, 3.7, 1.83], [1.56, 0.46, 1.91], [1.56, 4.44, 31.91], [3.8, 7.67, 31.99], [0.19, 5.97, 32.08], [4.99, 1.47, 32.19], [1.24, 7.79, 32.25], [3.58, 2.91, 32.32], [4.13, 5.17, 33.51], [1.34, 2.02, 33.63], [2.46, 3.99, 33.69], [2.46, 7.96, 0.13], [1.34, 13.94, 0.19], [4.13, 9.14, 0.31], [3.58, 14.83, 1.5], [1.24, 11.76, 1.57], [4.99, 13.39, 1.63], [0.19, 9.94, 1.74], [3.8, 11.64, 1.83], [1.56, 8.41, 1.91], [1.56, 12.38, 31.91], [3.8, 15.61, 31.99], [0.19, 13.91, 32.08], [4.99, 9.41, 32.19], [1.24, 15.74, 32.25], [3.58, 10.86, 32.32], [4.13, 13.11, 33.51], [1.34, 9.97, 33.63], [2.46, 11.93, 33.69], [4.18, 1.01, 3.13], [1.27, 5.87, 3.15], [2.81, 7.46, 3.36], [2.38, 4.04, 3.46], [3.92, 5.65, 3.66], [0.96, 2.58, 3.68], [3.53, 3.01, 4.8], [1.31, 7.91, 4.83], [4.96, 1.58, 5.03], [0.21, 6.08, 5.14], [3.84, 7.7, 5.32], [1.68, 4.7, 5.36], [4.28, 5.01, 6.49], [1.26, 2.02, 6.52], [2.81, 3.63, 6.72], [2.36, 0.19, 6.83], [3.92, 1.81, 7.0], [0.88, 6.77, 7.05], [3.47, 7.05, 8.16], [1.32, 4.07, 8.2], [4.96, 5.67, 8.41], [0.21, 2.24, 8.51], [3.84, 3.85, 8.69], [1.71, 0.88, 8.73], [4.29, 1.15, 9.83], [1.25, 6.11, 9.88], [2.81, 7.72, 10.08], [2.36, 4.29, 10.19], [3.92, 5.9, 10.37], [0.87, 2.92, 10.41], [3.46, 3.2, 11.53], [1.33, 0.23, 11.57], [4.94, 1.83, 11.76], [0.2, 6.33, 11.88], [3.84, 0.0, 12.06], [1.68, 4.95, 12.1], [4.28, 5.27, 13.19], [1.26, 2.27, 13.26], [2.8, 3.88, 13.47], [2.36, 0.46, 13.57], [3.9, 2.04, 13.74], [0.9, 6.98, 13.74], [3.44, 7.27, 14.82], [1.37, 4.25, 15.07], [4.97, 5.95, 15.15], [0.17, 2.49, 15.31], [3.93, 4.09, 15.32], [1.56, 0.98, 15.45], [1.09, 6.77, 16.6], [3.85, 1.89, 16.69], [2.88, 7.92, 16.68], [2.72, 3.92, 17.04], [3.81, 5.78, 17.1], [1.01, 2.82, 17.22], [1.64, 5.05, 18.41], [3.93, 0.17, 18.5], [0.25, 6.51, 18.53], [5.03, 1.97, 18.66], [1.38, 0.22, 18.58], [3.59, 3.45, 18.83], [0.95, 3.0, 20.01], [3.97, 6.06, 20.05], [2.38, 4.44, 20.26], [2.8, 7.88, 20.38], [1.3, 6.26, 20.58], [4.21, 1.41, 20.6], [1.65, 0.98, 21.7], [3.87, 4.03, 21.75], [0.22, 2.4, 21.91], [5.0, 5.85, 22.03], [1.35, 4.21, 22.24], [3.54, 7.26, 22.28], [0.93, 6.88, 23.42], [3.92, 1.97, 23.45], [2.38, 0.35, 23.61], [2.82, 3.79, 23.72], [1.27, 2.16, 23.93], [4.29, 5.17, 23.97], [1.7, 4.85, 25.09], [3.86, 7.85, 25.13], [0.23, 6.23, 25.31], [4.97, 1.73, 25.41], [1.34, 0.12, 25.63], [3.5, 3.12, 25.65], [0.9, 2.8, 26.78], [3.93, 5.8, 26.82], [2.37, 4.18, 26.99], [2.82, 7.62, 27.1], [1.27, 6.0, 27.31], [4.28, 1.07, 27.33], [1.69, 0.73, 28.47], [3.85, 3.74, 28.5], [0.22, 2.12, 28.68], [4.96, 5.56, 28.79], [1.32, 3.94, 28.99], [3.54, 7.0, 29.02], [0.96, 6.55, 30.14], [3.93, 1.69, 30.16], [2.38, 0.07, 30.36], [2.81, 3.5, 30.45], [1.27, 1.9, 30.67], [4.18, 4.99, 30.69], [4.18, 8.95, 3.13], [1.27, 13.81, 3.15], [2.81, 15.41, 3.36], [2.38, 11.98, 3.46], [3.92, 13.6, 3.66], [0.96, 10.52, 3.68], [3.53, 10.95, 4.8], [1.31, 15.85, 4.83], [4.96, 9.52, 5.03], [0.21, 14.02, 5.14], [3.84, 15.64, 5.32], [1.69, 12.64, 5.36], [4.28, 12.96, 6.49], [1.26, 9.96, 6.51], [2.81, 11.57, 6.72], [2.36, 8.14, 6.82], [3.92, 9.75, 7.0], [0.88, 14.71, 7.05], [3.47, 14.99, 8.16], [1.32, 12.01, 8.19], [4.96, 13.62, 8.41], [0.21, 10.18, 8.5], [3.84, 11.79, 8.69], [1.71, 8.82, 8.73], [4.3, 9.09, 9.84], [1.25, 14.06, 9.88], [2.8, 15.66, 10.09], [2.37, 12.23, 10.19], [3.91, 13.84, 10.37], [0.86, 10.87, 10.4], [3.48, 11.14, 11.53], [1.32, 8.16, 11.54], [4.97, 9.77, 11.78], [0.22, 14.27, 11.88], [3.85, 7.95, 12.04], [1.7, 12.89, 12.09], [4.26, 13.24, 13.22], [1.23, 10.21, 13.2], [2.82, 11.82, 13.46], [2.33, 8.4, 13.5], [3.91, 9.99, 13.74], [0.94, 14.9, 13.76], [3.61, 15.39, 14.97], [1.35, 12.14, 14.97], [5.03, 13.88, 15.19], [0.2, 10.41, 15.26], [3.9, 12.08, 15.38], [1.65, 9.03, 15.4], [1.4, 14.17, 16.5], [3.92, 9.76, 16.65], [2.75, 15.85, 16.8], [2.44, 12.3, 16.95], [3.91, 13.94, 17.13], [0.97, 10.86, 17.19], [1.47, 13.05, 18.6], [3.83, 8.13, 18.57], [0.08, 14.49, 18.36], [4.84, 10.02, 18.61], [1.32, 8.27, 18.8], [3.51, 11.53, 18.67], [1.02, 10.9, 20.07], [3.95, 14.0, 20.07], [2.37, 12.41, 20.29], [2.8, 15.8, 20.34], [1.36, 14.26, 20.73], [4.16, 9.43, 20.58], [1.64, 8.89, 21.75], [3.88, 11.98, 21.77], [0.22, 10.33, 21.93], [4.98, 13.79, 22.04], [1.34, 12.14, 22.26], [3.55, 15.22, 22.27], [0.92, 14.85, 23.44], [3.93, 9.91, 23.44], [2.38, 8.29, 23.63], [2.82, 11.72, 23.73], [1.27, 10.1, 23.95], [4.28, 13.12, 23.97], [1.7, 12.79, 25.1], [3.86, 15.79, 25.12], [0.23, 14.18, 25.31], [4.97, 9.67, 25.4], [1.34, 8.06, 25.63], [3.5, 11.06, 25.66], [0.9, 10.74, 26.78], [3.93, 13.74, 26.81], [2.37, 12.12, 26.99], [2.82, 15.56, 27.09], [1.27, 13.95, 27.31], [4.28, 9.01, 27.33], [1.69, 8.67, 28.47], [3.85, 11.68, 28.5], [0.22, 10.06, 28.68], [4.96, 13.5, 28.79], [1.32, 11.89, 28.99], [3.54, 14.94, 29.02], [0.96, 14.49, 30.14], [3.93, 9.63, 30.16], [2.38, 8.01, 30.36], [2.81, 11.44, 30.45], [1.27, 9.84, 30.67], [4.18, 12.93, 30.69], [4.89, 7.62, 16.6]], "top_of_the_easiest_route_A": [[2.46, 0.02, 0.13], [1.34, 6.0, 0.19], [4.13, 1.2, 0.31], [3.58, 6.89, 1.5], [1.24, 3.82, 1.57], [4.99, 5.44, 1.63], [0.19, 2.0, 1.74], [3.8, 3.7, 1.83], [1.56, 0.46, 1.91], [1.56, 4.44, 31.91], [3.8, 7.67, 31.99], [0.19, 5.97, 32.08], [4.99, 1.47, 32.19], [1.24, 7.79, 32.25], [3.58, 2.91, 32.32], [4.13, 5.17, 33.51], [1.34, 2.02, 33.63], [2.46, 3.99, 33.69], [2.46, 7.96, 0.13], [1.34, 13.94, 0.19], [4.13, 9.14, 0.31], [3.58, 14.83, 1.5], [1.24, 11.76, 1.57], [4.99, 13.39, 1.63], [0.19, 9.94, 1.74], [3.8, 11.64, 1.83], [1.56, 8.41, 1.91], [1.56, 12.38, 31.91], [3.8, 15.61, 31.99], [0.19, 13.91, 32.08], [4.99, 9.41, 32.19], [1.24, 15.74, 32.25], [3.58, 10.86, 32.32], [4.13, 13.11, 33.51], [1.34, 9.97, 33.63], [2.46, 11.93, 33.69], [4.17, 1.01, 3.12], [1.26, 5.88, 3.15], [2.8, 7.47, 3.36], [2.37, 4.04, 3.44], [3.92, 5.65, 3.65], [0.95, 2.59, 3.68], [3.51, 3.02, 4.79], [1.3, 7.92, 4.82], [4.94, 1.59, 5.02], [0.2, 6.09, 5.13], [3.82, 7.71, 5.31], [1.67, 4.71, 5.34], [4.26, 5.03, 6.47], [1.24, 2.04, 6.5], [2.79, 3.64, 6.71], [2.34, 0.21, 6.8], [3.89, 1.82, 6.99], [0.85, 6.79, 7.03], [3.44, 7.07, 8.14], [1.3, 4.09, 8.17], [4.92, 5.69, 8.39], [0.18, 2.26, 8.48], [3.81, 3.87, 8.67], [1.68, 0.9, 8.7], [4.26, 1.17, 9.81], [1.22, 6.14, 9.85], [2.77, 7.75, 10.06], [2.33, 4.31, 10.16], [3.87, 5.92, 10.35], [0.83, 2.94, 10.38], [3.43, 3.24, 11.5], [1.28, 0.25, 11.52], [4.91, 1.86, 11.74], [0.17, 6.36, 11.83], [3.8, 0.04, 12.03], [1.62, 4.96, 12.06], [4.18, 5.33, 13.17], [1.2, 2.29, 13.19], [2.74, 3.91, 13.43], [2.3, 0.49, 13.5], [3.85, 2.1, 13.7], [0.9, 6.97, 13.72], [3.52, 7.47, 14.91], [1.25, 4.26, 14.94], [4.92, 5.96, 15.12], [0.12, 2.5, 15.26], [3.78, 4.17, 15.37], [1.52, 1.08, 15.39], [1.25, 6.34, 16.5], [3.94, 1.73, 16.57], [2.67, 8.03, 16.76], [2.33, 4.46, 16.96], [3.83, 6.08, 17.09], [0.93, 2.96, 17.17], [1.38, 5.11, 18.65], [3.74, 0.2, 18.53], [0.15, 6.7, 18.39], [4.84, 2.1, 18.52], [1.23, 0.32, 18.68], [3.46, 3.64, 18.57], [1.02, 2.91, 20.05], [4.07, 6.02, 20.1], [2.39, 4.39, 20.29], [2.92, 7.79, 20.51], [1.6, 6.12, 21.05], [4.18, 1.51, 20.52], [1.66, 0.91, 21.76], [3.9, 4.01, 21.78], [0.24, 2.34, 21.96], [5.05, 5.79, 22.08], [1.34, 4.06, 22.32], [3.69, 7.29, 22.38], [0.95, 6.9, 23.5], [3.97, 1.94, 23.44], [2.43, 0.31, 23.65], [2.85, 3.74, 23.74], [1.32, 2.09, 23.99], [4.32, 5.14, 24.0], [1.73, 4.82, 25.11], [3.89, 7.83, 25.15], [0.26, 6.22, 25.35], [5.0, 1.71, 25.42], [1.36, 0.08, 25.66], [3.52, 3.08, 25.67], [0.92, 2.78, 26.8], [3.95, 5.78, 26.83], [2.4, 4.16, 27.0], [2.84, 7.6, 27.12], [1.29, 5.99, 27.32], [4.3, 1.05, 27.34], [1.71, 0.72, 28.48], [3.86, 3.72, 28.51], [0.23, 2.11, 28.7], [4.98, 5.54, 28.8], [1.33, 3.94, 29.0], [3.55, 6.98, 29.04], [0.97, 6.55, 30.15], [3.94, 1.68, 30.17], [2.38, 0.06, 30.37], [2.82, 3.49, 30.46], [1.28, 1.9, 30.68], [4.18, 4.98, 30.7], [4.17, 8.96, 3.12], [1.26, 13.82, 3.15], [2.8, 15.41, 3.36], [2.37, 11.98, 3.44], [3.92, 13.6, 3.65], [0.95, 10.53, 3.68], [3.51, 10.96, 4.79], [1.3, 15.86, 4.82], [4.94, 9.53, 5.02], [0.2, 14.04, 5.13], [3.82, 15.65, 5.31], [1.67, 12.65, 5.34], [4.26, 12.97, 6.47], [1.24, 9.98, 6.5], [2.79, 11.58, 6.71], [2.34, 8.15, 6.8], [3.89, 9.76, 6.99], [0.85, 14.73, 7.03], [3.44, 15.01, 8.14], [1.3, 12.03, 8.17], [4.92, 13.64, 8.38], [0.18, 10.2, 8.48], [3.81, 11.81, 8.67], [1.68, 8.84, 8.71], [4.26, 9.11, 9.81], [1.21, 14.09, 9.85], [2.77, 15.69, 10.06], [2.32, 12.26, 10.16], [3.88, 13.86, 10.34], [0.83, 10.89, 10.37], [3.43, 11.18, 11.49], [1.28, 8.19, 11.52], [4.91, 9.81, 11.74], [0.16, 14.31, 11.85], [3.8, 7.98, 12.02], [1.63, 12.91, 12.05], [4.19, 13.27, 13.16], [1.2, 10.25, 13.17], [2.72, 11.85, 13.42], [2.31, 8.44, 13.51], [3.85, 10.04, 13.71], [0.89, 14.93, 13.72], [3.52, 15.39, 14.88], [1.27, 12.26, 14.92], [4.91, 13.89, 15.06], [0.1, 10.48, 15.25], [3.83, 12.09, 15.33], [1.53, 9.05, 15.35], [1.06, 14.61, 16.53], [3.85, 9.81, 16.66], [2.69, 15.91, 16.72], [2.6, 12.08, 17.03], [3.86, 14.02, 16.98], [0.88, 11.07, 17.13], [1.71, 13.18, 18.48], [3.79, 8.16, 18.54], [0.15, 14.48, 18.48], [4.95, 9.95, 18.65], [0.96, 8.54, 17.86], [3.55, 11.48, 18.72], [0.98, 10.96, 19.98], [4.12, 14.07, 20.08], [2.42, 12.39, 20.28], [2.83, 15.8, 20.4], [1.4, 14.21, 20.69], [4.19, 9.42, 20.59], [1.66, 8.86, 21.73], [3.89, 11.98, 21.76], [0.24, 10.31, 21.88], [5.07, 13.76, 22.08], [1.37, 12.1, 22.24], [3.64, 15.24, 22.27], [1.02, 14.75, 23.46], [3.96, 9.91, 23.47], [2.4, 8.28, 23.68], [2.86, 11.71, 23.74], [1.31, 10.08, 23.95], [4.32, 13.1, 24.0], [1.73, 12.75, 25.11], [3.89, 15.77, 25.15], [0.26, 14.15, 25.34], [5.0, 9.65, 25.43], [1.37, 8.06, 25.67], [3.53, 11.04, 25.67], [0.91, 10.73, 26.79], [3.94, 13.72, 26.84], [2.4, 12.1, 27.0], [2.84, 15.54, 27.12], [1.29, 13.92, 27.32], [4.31, 8.99, 27.35], [1.71, 8.67, 28.48], [3.86, 11.66, 28.51], [0.23, 10.05, 28.69], [4.98, 13.49, 28.8], [1.33, 11.88, 29.0], [3.55, 14.93, 29.04], [0.97, 14.49, 30.15], [3.94, 9.62, 30.18], [2.38, 8.0, 30.37], [2.82, 11.43, 30.46], [1.28, 9.84, 30.68], [4.18, 12.92, 30.7], [1.7, 7.29, 19.27]]}, "run_times": ["search for forms and paths on the learned potential PET-MAD, 3 runs (241 atoms): 2 to 5,153 s each on 16 vCPUs (AMD EPYC, Intel Xeon).", "r²SCAN relaxations of forms, paths and saddles in the DFT code, 83 runs (241 atoms): 13 to 403 s each on one H100.", "search for forms and paths on the learned potential PET-MAD, 26 runs (241 atoms): 1 to 5,617 s each on 8 vCPUs (AMD EPYC, Intel Xeon).", "r²SCAN single point, with a search for lower electronic states, in the DFT code, 16 runs (240 to 241 atoms): 27 to 36 s each on one H100.", "HSE06 stresses of the perfect crystal, for its lattice, in the DFT code (12 atoms): 42 s on 16 vCPUs (AMD EPYC).", "HSE06 single point, with a search for lower electronic states, in the DFT code, 7 runs (240 to 241 atoms): 79 to 87 s each on one H100.", "r²SCAN electronic permittivity of the perfect crystal (12 atoms): 29 s on 16 vCPUs (AMD EPYC).", "DD-PBE0 stresses of the perfect crystal, for its lattice, in the DFT code (12 atoms): 34 s on 16 vCPUs (AMD EPYC).", "DD-PBE0 single point, with a search for lower electronic states, in the DFT code, 6 runs (241 atoms): 90 to 99 s each on one H100.", "PBEsol stresses of the perfect crystal, for its lattice, in the DFT code (12 atoms): 10 s on 16 vCPUs (AMD EPYC).", "PBEsol single point, with a search for lower electronic states, in the DFT code, 7 runs (240 to 241 atoms): 16 to 23 s each on one H100.", "DD-PBE0 single point, with a search for lower electronic states, in the DFT code, 2 runs (240 atoms): 86 to 99 s each on one H200.", "r²SCAN band edges of the perfect crystal (12 atoms): 5 s on 16 vCPUs (AMD EPYC).", "HSE06 band edges of the perfect crystal (12 atoms): 14 s on 16 vCPUs (AMD EPYC).", "DD-PBE0 band edges of the perfect crystal (12 atoms): 16 s on 16 vCPUs (AMD EPYC).", "PBEsol band edges of the perfect crystal (12 atoms): 4 s on 16 vCPUs (AMD EPYC).", "r²SCAN relaxations of forms, paths and saddles in the DFT code, 43 runs (241 atoms): 152 to 5,689 s each on 16 vCPUs (AMD EPYC 9755, Intel Xeon 6975P-C, Intel Xeon Platinum 8124M, Intel Xeon Platinum 8375C, Intel Xeon Platinum 8488C).", "HSE06 single point, with a search for lower electronic states, in the DFT code (240 atoms): 86 s on one H200.", "PBEsol single point, with a search for lower electronic states, in the DFT code (240 atoms): 21 s on one H200."]}